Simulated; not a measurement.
{"formula": "CaAg2SiSe4", "space_group": "I222", "property": "point defect", "of": {"defect": "Ca on Ag's site"}, "method": {"name": "r²SCAN+rVV10 supercell at one k-point, searched from several starting structures in PBEsol, corrected for its size, and set against HSE06's band edges", "program": "VASP 6.6.1, with our DFT code for the band edges and the permittivity, and pydefect 0.10.1 for the correction"}, "notes": ["Charges from +1 to −1 were calculated, in a supercell of 48 atoms whose images lie 10.4 Å apart. There, at one mean-value k-point, away from Γ, VASP relaxed eleven defect structures with PBEsol, and then, with r²SCAN+rVV10, the best at each charge that the defect held. A relaxation stops, often at its first step in the second functional, once it is predicted to gain under 4 meV more in the first or 8 meV in the second, and that gain is counted. One that runs out of steps may have up to 50 meV left. The size correction (after Kumagai and Oba) uses a static permittivity of 11.0 to 18.7 by axis.", "Only the nearest neighbours are listed, so longer bonds may be left out.", "The remaining notes are on the crystal's structure and ground state.", "r²SCAN+rVV10 puts Cu's and Ag's filled d levels too high, so such a compound's gap is typically 0.6 to 1.1 eV too narrow, and can close."], "caution": "Some of these results are doubtful; see the notes after them.", "values": {"stable_charges": null, "transition_levels": null, "formation_energy_with_fermi_level_at_valence_band_top_eV": null, "formation_energy_with_fermi_level_in_mid_gap_eV": null}, "structure": {"cell": {"a": 7.099, "b": 7.331, "c": 7.322}, "sites": [["Ag", "4g", 0, 0.2983, 0], ["Ca", "2b", 0.5, 0, 0], ["Si", "2c", 0, 0, 0.5], ["Se", "8k", 0.1851, 0.1773, 0.318]], "relaxed_in": "r²SCAN+rVV10", "starting_structure": "a calculated one, made by putting other elements into a structure from the Materials Project or the Crystallography Open Database and relaxing it with the learned potential PET-OMat"}, "ground_state": {"method": "r²SCAN+rVV10", "program": "our DFT code", "energy_above_hull_meV_per_atom": 42, "magnetic_order": "none"}, "notes_on_the_results": {"notes": ["The band edges are HSE06's, by our DFT code, 0.8 eV apart. Aligned by the mean electrostatic potential, HSE06's valence-band top lies 0.30 eV below r²SCAN+rVV10's, and its conduction-band bottom 0.18 eV above r²SCAN+rVV10's, whose gap is 0.32 eV with the supercell's settings. Unless it is said below, a deep level stays put while those edges move, so its depth changes by that edge's shift.", "The defect's levels aren't settled, since at a charge of −1 the whole cell rearranged. Started from the same rearrangement, the perfect supercell gains nothing that matters in PBEsol, so the rearrangement is the defect's own, and reaches too far for this cell.", "The study goes on without counting those runs of the defect, so none of the numbers below is settled. That leaves no calculated state at a charge of −1, though one there may be stable. It may lie far lower, so any formation energy below may be far too high, and any charge beyond those that were calculated is a guess. As the Fermi level rises through the gap, the defect's charge goes from +1 to 0. (+1/0) is shallow: no deeper state of its electron was found, and a hydrogen-like model with a calculated band mass of 0.22 free-electron masses binds it by roughly 0.014 eV.", "At a charge of +1, it has 6 Se at 2.92 to 3.27 Å and 1 Ag at 3.26 Å, where Ag had 4 Se at 2.61 to 2.82 Å and 1 Ag at 2.96 Å (of which 1 Ag is now 4.77 Å away), and lies 1.6 Å off the site.", "Formation energy, not settled: 1.14 eV with the Fermi level in mid-gap (0.74 eV at the valence-band top and 1.53 eV at the conduction-band bottom), under the conditions of growth that favour the defect most, with chemical potentials, counted from the elements at 0 K, of −4.19 eV for Ca and 0.00 eV for Ag, in equilibrium with elemental Ag, solid CaSe from the Materials Project, solid SiSe₂ (structure by analogy) and solid Ag₈SiSe₆ from Alexandria. Under the conditions that favour it least, it costs 0.24 eV more. These energies put the crystal 42 meV per atom above its competing phases of other formulas, so it is taken as level with them, which narrows the chemical potentials' range or fixes them.", "At a charge of −1 at least one starting structure didn't settle, or rearranged the whole cell, and is left out.", "These further numbers aren't settled. A state at a charge of −1 isn't counted, since the whole cell rearranged. If it is counted, then by r²SCAN+rVV10's own states, at +1 and −1, (+1/−1) lies 0.12 eV below the conduction-band bottom."], "on_the_method": {"known_error": "This sort of defect wasn't checked systematically, but donors' levels deeper than 0.1 eV were 0.4 eV from measured ones on average, and anion vacancies' 0.6 eV; formation energies were 0.5 eV off for Schottky and Frenkel pairs, nearly all in halides, and a like calculation of neutral oxygen vacancies was 0.8 eV off."}}, "run_times": {"this_property": ["Our DFT code, r²SCAN single point, 2 runs (8 atoms): 9 s (4×4×4 k-mesh) and 13 s (192 k-points) on 4 vCPUs (AMD EPYC).", "Our DFT code, r²SCAN single point with band energies, 2 runs (8 atoms, 108 k-points): 13 s (bands at 8 k-points) and 32 s (bands at 102 k-points) on 4 vCPUs (AMD EPYC).", "Our DFT code, HSE06 single point, 2 runs (8 atoms, 96 k-points): 8.1 to 8.9 min each on 16 vCPUs.", "Our DFT code, r²SCAN single point with band energies (8 atoms, 108 k-points, bands at 4 k-points): 13 s on 4 vCPUs (AMD EPYC).", "Our DFT code, r²SCAN DFPT Γ-point phonons, permittivity and Born charges with their ground state (8 atoms, 108 k-points, 500-point k-mesh for the density and further k-points of its own for the field's response): 3.3 min on 4 vCPUs (AMD EPYC 9R45).", "pydefect, finite-size charge corrections, 10 runs: 2 s each on 4 vCPUs, summing to 20 s.", "Its runs, timed or not, include those on the perfect crystal, and any on an element, but not those behind its hull of competing phases."]}}